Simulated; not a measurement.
{"formula": "La2RhPd3P4", "space_group": "P-4m2", "property": "optical response and colour of a metal", "method": {"name": "r²SCAN", "program": "dft", "known_error": "In our tests on 21 metals, its reflectance near 633 nm missed the measured one by 4 percentage points in the median, but by 19 to 28 in copper, TiN and AuAl₂, and in an earlier test by 38 in VN."}, "notes": ["The spectrum is that of independent particles, without local fields or spin–orbit coupling. The free electrons' damping isn't calculated, but taken as 0.1 eV. The transitions between bands are smeared by 0.1 eV, and their lifetimes, which would smooth peaks and dips, are left out.", "A reflectance is a flat surface's at normal incidence, and the colour is that of its mirror reflection in daylight. They and ε are means over polarisations. The film is free-standing and has that mean ε, and the sunlight is AM1.5G. The sphere is far smaller than the wavelength, and a value for a range is a mean over photon energy.", "r²SCAN misplaces the f levels of La, so the transitions from or to them are unreliable.", "The lowest plasmon is taken as the first energy at which ε₁ rises through zero with an ε₂ under 2, or under 5 if that zero is sharp. The strongest peak of energy loss can lie far higher. Over 8 eV ε₁ often grazes zero, so the plasmon can be many eV wide, and another zero could have counted. Its energy hasn't been tested against measurement."], "structure": {"cell": {"a": 4.302, "c": 9.606}, "sites": [["La", "2g", 0, 0.5, 0.2545], ["Rh", "1a", 0, 0, 0], ["Pd", "1b", 0.5, 0.5, 0], ["Pd", "2g", 0, 0.5, 0.6158], ["P", "1c", 0.5, 0.5, 0.5], ["P", "1d", 0, 0, 0.5], ["P", "2g", 0, 0.5, 0.8709]], "relaxed_in": "r²SCAN", "starting_structure": "a calculated one from the Alexandria database"}, "values": {"unscreened_plasma_energy_of_free_electrons_eV": 3.44, "least_unscreened_plasma_energy_over_polarisations_eV": 2.42, "polarisation_of_plasmon_and_onset": "across c", "lowest_plasmon_eV": 16.45, "interband_onset_eV": null, "reflectance_percent": {"450 nm": 43, "550 nm": 44, "633 nm": 47, "650 nm": 47}, "permittivity_at_633_nm": {"ε1": 1.7, "ε2": 15}, "interband_ε2": {"0.5 eV": 57, "0.75 eV": 48, "1 eV": 34, "1.25 eV": 19, "1.5 eV": 14, "2 eV": 14, "3 eV": 12, "5 eV": 7.7}, "colour_CIELAB": {"L*": 73, "a*": 0, "b*": 1, "C*": 1}, "sunlight_absorbed_by_an_opaque_piece_percent": 47, "daylight_through_a_10_nm_film_percent": 31, "width_of_hyperbolic_range_eV": 0.0, "absorption_of_a_small_sphere_in_water_um2_per_um3": {"400 to 700 nm": 17, "700 to 1350 nm": 7.8}, "mean_interband_ε2_from_800_to_2500_nm": 32}, "ground_state": {"method": "r²SCAN", "program": "dft", "energy_above_hull_meV_per_atom": 96, "magnetic_order": "none"}, "notes_on_the_results": {"notes": ["The free electrons' plasma energy is 3.44 eV (3.9 across c and 2.4 along c). The plasmon is given for light polarised across c, where the crystal conducts best. That polarisation's ε₁ first rises through zero at 1.67 eV, but with an ε₂ of 13 that is too damped to count as a plasmon. The lowest zero that is sharp, or has little loss, is the plasmon at 16.45 eV.", "For light polarised across c, the ε₂ of the transitions between bands is already over 1 at 0.3 eV, the lowest energy that is looked at, so no onset is given. A clear window, in which it stays under 1 just above the plasmon, is looked for only where the plasmon lies under 5 eV.", "At 633 nm, depending on the polarisation, it reflects 46% across c and 51% along c, a contrast of 5 points.", "The absorption of a small sphere of it in water has no strong, clear peak between 0.5 and 5 eV, but rises to 52 μm² per μm³ by 5 eV. The sphere's plasmon needs ε₁ near −3.5 and a small ε₂.", "From 0.35 eV to 0.92 eV, ε₁ is negative for one polarisation and positive for another, and that is the widest of several such stretches. But to count as hyperbolic it has to be larger in size than ε₂ in both, and no such range is 0.05 eV wide. Within that stretch it comes nearest at 0.70 eV, where ε is −24 + 53i across c and 23 + 49i along c."]}, "run_times": {"this_property": ["r²SCAN single point with independent-particle optics (10 atoms, 384 k-points, 192-point k-mesh for the optics, 155 bands, k·p interpolation between the k-points): 97 s on 4 vCPUs (AMD EPYC)."]}}